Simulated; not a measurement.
{"series": "Core levels of the products of the adsorption of Si2H6 on Ge(100)", "what_changes": "how the surface is ended", "about": "These values are gathered from the members' own records, and the series may have further members that aren't given here. A pair of members is compared in the methods that have both. The methods disagree on it if two put it in opposite orders, each by more than any stated margin, and it's otherwise too close to tell if one is within that margin. Signs are counted likewise. A percentage is null where the mean size is within the margin. Agreement between methods doesn't show that they're right.", "quantities": [{"quantity": "Si 2p3/2 binding energy from the clean face's vacuum level, in eV", "methods_and_checks": ["Plane-wave PAW DFT in VASP 6.6.1, as the difference of total energies with and without a core hole, corrected on a surface for the hole's periodic images. Each functional takes the same structure, which r²SCAN+rVV10 in our DFT code relaxed, mostly from a learned potential's proposal. Each element's binding energies are tied to one measured line, so the functionals' agreement on their size shows little, and it's their changes between members that test them. The runs have a frozen core, and on our test molecules r²SCAN's 2p shifts of Al, Si, P and S were on average 6 to 7% larger than all-electron PySCF's, by up to 0.6 eV, and some metals' were off by as large a share or more. A small shift whose initial- and final-state parts nearly cancel can be off by a larger one. A member with unlike atoms of an element gives the sort that its note names. Unless the quantity names an element, that atom can be of another element from one member to the next, as the one that binds comes first. Outside metals each face has its own zero, its vacuum level, so a change of binding energy between faces includes that of their potentials, and spectra wouldn't show it as it stands. Members can differ in their site and coverage, and their own records have the known errors."], "members": [{"member": "bare Ge(100), with buckled dimers (p(2×2))", "note": "2p3/2 of Si in SiH3, bonded to 3 H, and to Ge of the surface; its sort is unchecked against measurements", "r²SCAN": 104.73, "HSE06": 104.72, "PBEsol": 104.7}, {"member": "Ge(100)-(2×1), with one OH and one H on each dimer, and every OH on the same side of the row", "note": "2p3/2 of Si in SiH2, bonded to 2 H, and to O and Ge of the surface; its sort is unchecked against measurements", "r²SCAN": 105.62, "HSE06": 105.67, "PBEsol": 105.54}], "agreement": {"margin": 0.1, "all methods": {"on_each_member's_sign": {"agree": 2, "disagree": 0}, "on_each_pair's_order": {"agree": 1, "disagree": 0}}, "HSE06 against r²SCAN": {"on_each_member's_sign": {"agree": 2, "disagree": 0}, "on_each_pair's_order": {"agree": 1, "disagree": 0}, "mean_difference": 0.02, "mean_absolute_difference_as_percent_of_the_mean_size": 0.0, "mean_absolute_difference_in_changes_between_members_as_percent_of_their_mean_size": 6.7}, "PBEsol against r²SCAN": {"on_each_member's_sign": {"agree": 2, "disagree": 0}, "on_each_pair's_order": {"agree": 1, "disagree": 0}, "mean_difference": -0.055, "mean_absolute_difference_as_percent_of_the_mean_size": 0.1, "mean_absolute_difference_in_changes_between_members_as_percent_of_their_mean_size": 5.6}}}, {"quantity": "shift from free Si2H6's Si bonded to 3 H and Si, in eV", "methods_and_checks": ["Plane-wave PAW DFT in VASP 6.6.1, as the difference of total energies with and without a core hole, corrected on a surface for the hole's periodic images. Each functional takes the same structure, which r²SCAN+rVV10 in our DFT code relaxed, mostly from a learned potential's proposal. Each element's binding energies are tied to one measured line, so the functionals' agreement on their size shows little, and it's their changes between members that test them. The runs have a frozen core, and on our test molecules r²SCAN's 2p shifts of Al, Si, P and S were on average 6 to 7% larger than all-electron PySCF's, by up to 0.6 eV, and some metals' were off by as large a share or more. A small shift whose initial- and final-state parts nearly cancel can be off by a larger one. A member with unlike atoms of an element gives the sort that its note names. Unless the quantity names an element, that atom can be of another element from one member to the next, as the one that binds comes first. Outside metals each face has its own zero, its vacuum level, so a change of binding energy between faces includes that of their potentials, and spectra wouldn't show it as it stands. Members can differ in their site and coverage, and their own records have the known errors."], "members": [{"member": "bare Ge(100), with buckled dimers (p(2×2))", "note": "2p3/2 of Si in SiH3, bonded to 3 H, and to Ge of the surface; counted from free Si2H6's Si bonded to 3 H and Si; its sort is unchecked against measurements", "r²SCAN": -1.85, "HSE06": -1.88, "PBEsol": -1.92}, {"member": "Ge(100)-(2×1), with one OH and one H on each dimer, and every OH on the same side of the row", "note": "2p3/2 of Si in SiH2, bonded to 2 H, and to O and Ge of the surface; counted from free Si2H6's Si bonded to 3 H and Si; its sort is unchecked against measurements", "r²SCAN": -0.96, "HSE06": -0.93, "PBEsol": -1.09}], "agreement": {"margin": 0.1, "all methods": {"on_each_member's_sign": {"agree": 2, "disagree": 0}, "on_each_pair's_order": {"agree": 1, "disagree": 0}}, "HSE06 against r²SCAN": {"on_each_member's_sign": {"agree": 2, "disagree": 0}, "on_each_pair's_order": {"agree": 1, "disagree": 0}, "mean_difference": 0.0, "mean_absolute_difference_as_percent_of_the_mean_size": 2.1, "mean_absolute_difference_in_changes_between_members_as_percent_of_their_mean_size": 6.7}, "PBEsol against r²SCAN": {"on_each_member's_sign": {"agree": 2, "disagree": 0}, "on_each_pair's_order": {"agree": 1, "disagree": 0}, "mean_difference": -0.1, "mean_absolute_difference_as_percent_of_the_mean_size": 7.1, "mean_absolute_difference_in_changes_between_members_as_percent_of_their_mean_size": 6.7}}}, {"quantity": "shift from the substrate's own line, of a surface atom that the species has changed, in eV", "methods_and_checks": ["Plane-wave PAW DFT in VASP 6.6.1, as the difference of total energies with and without a core hole, corrected on a surface for the hole's periodic images. Each functional takes the same structure, which r²SCAN+rVV10 in our DFT code relaxed, mostly from a learned potential's proposal. Each element's binding energies are tied to one measured line, so the functionals' agreement on their size shows little, and it's their changes between members that test them. The runs have a frozen core, and on our test molecules r²SCAN's 2p shifts of Al, Si, P and S were on average 6 to 7% larger than all-electron PySCF's, by up to 0.6 eV, and some metals' were off by as large a share or more. A small shift whose initial- and final-state parts nearly cancel can be off by a larger one. A member with unlike atoms of an element gives the sort that its note names. Unless the quantity names an element, that atom can be of another element from one member to the next, as the one that binds comes first. Outside metals each face has its own zero, its vacuum level, so a change of binding energy between faces includes that of their potentials, and spectra wouldn't show it as it stands. Members can differ in their site and coverage, and their own records have the known errors."], "members": [{"member": "bare Ge(100), with buckled dimers (p(2×2))", "note": "3d5/2 of surface Ge bonded to 3 Ge, and to Si of the species; its sort is unchecked against measurements", "r²SCAN": -0.13, "HSE06": -0.11, "PBEsol": -0.11}, {"member": "Ge(100)-(2×1), with one OH and one H on each dimer, and every OH on the same side of the row", "note": "3d5/2 of surface Ge bonded to 3 Ge, and to Si of the species; its sort is unchecked against measurements", "r²SCAN": -0.06, "HSE06": -0.05, "PBEsol": -0.05}], "agreement": {"margin": 0.1, "all methods": {"on_each_member's_sign": {"agree": 1, "disagree": 0, "too_close_to_tell": 1}, "on_each_pair's_order": {"agree": 0, "disagree": 0, "too_close_to_tell": 1}}, "HSE06 against r²SCAN": {"on_each_member's_sign": {"agree": 1, "disagree": 0, "too_close_to_tell": 1}, "on_each_pair's_order": {"agree": 0, "disagree": 0, "too_close_to_tell": 1}, "mean_difference": 0.015, "mean_absolute_difference_as_percent_of_the_mean_size": null, "mean_absolute_difference_in_changes_between_members_as_percent_of_their_mean_size": null}, "PBEsol against r²SCAN": {"on_each_member's_sign": {"agree": 1, "disagree": 0, "too_close_to_tell": 1}, "on_each_pair's_order": {"agree": 0, "disagree": 0, "too_close_to_tell": 1}, "mean_difference": 0.015, "mean_absolute_difference_as_percent_of_the_mean_size": null, "mean_absolute_difference_in_changes_between_members_as_percent_of_their_mean_size": null}}}]}